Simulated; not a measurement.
{"formula": "Sr2ZrVO6", "space_group": "P-1", "property": "magnetic ground state among collinear orders", "method": {"name": "r²SCAN+U (U = 1 eV on V)", "program": "dft", "known_error": "On oxides and halides with a U in our tests, it told rightly whether a magnet has a net moment or is an antiferromagnet in 158 of 184, missed measured ordered moments by 0.3 μB on average, and gave an order to 10 of 11 that really have none. Its competing phases and elements may have used any of our builds. Put on one zero, their energies agreed within 0.13 meV per atom in nine of ten, but about one magnetic run in fifty ended in another state."}, "notes": ["The moments are spins alone, and a site's is that within a sphere whose radius is about 0.4 of its atom's shortest bond.", "A label such as V1 counts that element's sites, in the structure's order.", "A U can give moments to a compound with one d electron that really has none, as it does the metal SrVO₃, and VO₂, whose ions really pair."], "caution": "Some of these results are doubtful; see the notes after them.", "structure": {"cell": {"a": 5.601, "b": 5.662, "c": 18.626, "alpha": 97.78, "beta": 89.97, "gamma": 119.53}, "sites": [["Sr", "2i", 0.0533, 0.1227, 0.1863], ["Sr", "2i", 0.1903, 0.3766, 0.5619], ["Sr", "2i", 0.3185, 0.6278, 0.9376], ["Sr", "2i", 0.4247, 0.8718, 0.3126], ["Zr", "1a", 0, 0, 0], ["Zr", "1f", 0.5, 0, 0.5], ["Zr", "2i", 0.2574, 0.5037, 0.7491], ["V", "2i", 0.1192, 0.2479, 0.3748], ["V", "2i", 0.3703, 0.7495, 0.1253], ["O", "2i", 0.081, 0.6034, 0.1941], ["O", "2i", 0.0715, 0.1231, 0.6837], ["O", "2i", 0.1271, 0.6598, 0.6765], ["O", "2i", 0.1415, 0.8829, 0.5554], ["O", "2i", 0.1406, 0.8329, 0.0723], ["O", "2i", 0.2033, 0.3804, 0.0656], ["O", "2i", 0.3042, 0.6187, 0.4344], ["O", "2i", 0.3476, 0.1023, 0.9436], ["O", "2i", 0.3554, 0.153, 0.4267], ["O", "2i", 0.3716, 0.3816, 0.3054], ["O", "2i", 0.4112, 0.3361, 0.8217], ["O", "2i", 0.4702, 0.8812, 0.8157]], "relaxed_in": "r²SCAN+U (U = 1 eV on V)", "starting_structure": "a calculated one from the Materials Project"}, "values": {"magnetic_order": "antiferromagnetic", "kind_of_order_is_decided_in_this_method": true, "net_moment_μB_per_formula_unit": 0.0, "site_moments_μB": {"V1": [0.77, -0.77], "V2": [0.77, -0.77], "O10": [0.03, -0.03], "O11": [0.04, -0.04]}, "list_of_orders": [{"order": "the ground state's order (spins opposed in all of the V1–V2 pairs at 5.59 Å, none of the V1–V1 pairs at 5.60 Å, none of the V2–V2 pairs at 5.60 Å, all of the V1–V1 pairs at 5.64 Å and all of the V2–V2 pairs at 5.64 Å)", "energy_meV_per_magnetic_atom": -8.5}, {"order": "spins opposed in all of the V1–V2 pairs at 5.59 Å, 1/3 of the V1–V1 pairs at 5.60 Å, none of the V2–V2 pairs at 5.60 Å, none of the V1–V1 pairs at 5.64 Å and all of the V2–V2 pairs at 5.64 Å", "energy_meV_per_magnetic_atom": -7.2}, {"order": "spins opposed in all of the V1–V2 pairs at 5.59 Å, none of the V1–V1 pairs at 5.60 Å, 1/3 of the V2–V2 pairs at 5.60 Å, all of the V1–V1 pairs at 5.64 Å and none of the V2–V2 pairs at 5.64 Å", "energy_meV_per_magnetic_atom": -7.1}, {"order": "parallel spins", "energy_meV_per_magnetic_atom": 0}]}, "ground_state": {"method": "r²SCAN+U", "program": "dft", "energy_above_hull_meV_per_atom": 20}, "notes_on_the_results": {"notes": ["By their coarse meshes of k-points, the list's energies can be several meV off.", "Spins are opposed in all of the V1–V2 pairs at 5.59 Å and in none of the V1–V1 pairs at 5.60 Å. The spins form (010) layers 2.4 Å apart, two up and two down.", "This is the lowest state found from 35 collinear starts. The list's distances and energies, per V, are from rougher runs with fewer k-points, on the structure relaxed from parallel spins. With the two compared states relaxed and with the full k-points, this state lies 8.6 meV per V below parallel spins. The list leaves out further states, from −6.2 up.", "The electrons with a U may settle in several states, and this is the lowest that a search found in this cell."]}}